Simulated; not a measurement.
{"formula": "RuTe2", "space_group": "Pa-3", "property": "band gap under pressure", "method": {"name": "r²SCAN, from cells of slightly less and more volume with the shape and atoms relaxed, at 0 K", "program": "dft", "known_error": "In our tests of r²SCAN on nine mostly stiff crystals without moments, the gap's dE/d ln V was on average 1.0 eV from the measured one and its dE/dP 7 meV per GPa, though a soft crystal's error per GPa can be many times that."}, "notes": ["The slopes leave out spin–orbit coupling, which can change them.", "The remaining notes are on the crystal's structure and ground state.", "A real form can lie above another if it is made at high pressure or temperature. DFT can also misrank two forms, as r²SCAN puts rutile above anatase, and hcp Co above bcc."], "caution": "Some of these results are doubtful; see the notes after them.", "structure": {"cell": {"a": 6.442}, "sites": [["Ru", "4a", 0, 0, 0], ["Te", "8c", 0.3734, 0.3734, 0.3734]], "relaxed_in": "r²SCAN", "starting_structure": "a measured one from the Crystallography Open Database"}, "values": {"gap_slope_with_pressure_meV_per_GPa": -17.8, "gap_slope_with_log_volume_eV": 2.14, "least_direct_gap_slope_with_log_volume_eV": 0.98, "hydrostatic_bulk_modulus_GPa": 120}, "ground_state": {"method": "r²SCAN", "program": "dft", "energy_above_hull_meV_per_atom": 11, "band_gap_eV": 0.3, "band_gap_with_spin_orbit_eV": 0.28, "magnetic_order": "none"}, "notes_on_the_results": {"notes": ["With 1% less and more volume (steps of 0.01 in ln V), and the shape and atoms relaxed, the pressure changes by +1.23 and −1.17 GPa, which is a bulk modulus of 120 GPa.", "The r²SCAN gap changes by −23 meV when squeezed and by +20 meV when stretched, so dE/d ln V is 2.14 eV and dE/dP is −17.8 meV per GPa.", "The least direct gap changes by −11 meV when squeezed and by +9 meV when stretched, so its dE/d ln V is 0.98 eV and its dE/dP is −8.2 meV per GPa.", "A slope of under 1 eV in the volume is within the method's error, so even its sign is unsure.", "The remaining notes are on the crystal's structure and ground state.", "The crystal lies 11 meV per atom above another structure of this formula, a measured one (COD 1528256) in space group Pnnm.", "In r²SCAN, a gap as narrow as this crystal's is often half the real one, or less."]}, "run_times": {"this_property": ["r²SCAN relaxation in a fixed cell, 3 runs (12 atoms, 128 k-points): from 12 s (1 step) to 22 s (3 steps) on 4 vCPUs (AMD EPYC), summing to 52 s.", "r²SCAN single point with band energies, 3 runs (12 atoms, 5×5×5 k-mesh, bands at 37 k-points): 12 to 14 s each on 4 vCPUs (AMD EPYC), summing to 39 s.", "Together these used 6.1 vCPU-minutes."]}}